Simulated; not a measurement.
{"formula": "Tl3Y3UTe8", "space_group": "R-3m", "property": "magnetic ordering temperature, exchange couplings and magnons", "method": {"name": "r²SCAN linear response, with a classical Monte Carlo", "program": "The DFT code and UppASD 6.0.2", "known_error": "Our tests had too few crystals with such spins to give its error."}, "notes": ["These values belong to the calculated collinear order, which may well not be the real one, and another order would have others.", "The spins are turned slightly, with all the electrons free to relax, and the energy is mapped on E = −Σ J e·e over pairs of unit vectors, so a positive J favours parallel spins.", "The response is on a k-mesh of 60 points, with 162 empty bands and a smearing of 0.05 eV.", "The Curie–Weiss temperature is much rougher than an ordering temperature, and can have the wrong sign where couplings compete.", "With the same couplings, quantum spins S would have mean-field and Curie–Weiss temperatures (S + 1)/S times as large as these classical ones.", "The remaining notes are on the crystal's structure and ground state.", "A partly filled 5f shell has several states in r²SCAN, and a calculation can end in one that is up to 0.1 eV per atom above the lowest, with another gap and another ranking of the magnetic orders.", "The ground state's moments on uranium are the spins alone, without the orbital moments that spin–orbit coupling brings. The real moments on uranium, and their order, may be quite different, or they may vanish.", "With spin–orbit coupling a gap in r²SCAN+rVV10 is usually too narrow, so it needn't be nearer the real one than the gap without.", "r²SCAN+rVV10 can choose the wrong magnetic order, or give one to a crystal that really has none."], "caution": "Some of these results are doubtful; see the notes after them.", "values": {"curie_temperature_K": null}, "structure": {"cell": {"a": 8.796, "c": 24.259}, "sites": [["Tl", "9d", 0.5, 0, 0.5], ["Y", "9e", 0.5, 0, 0], ["U", "3a", 0, 0, 0], ["Te", "6c", 0, 0, 0.2613], ["Te", "18h", 0.1671, 0.8329, 0.0721]], "relaxed_in": "r²SCAN+rVV10", "starting_structure": "a calculated one from the Alexandria database"}, "ground_state": {"method": "r²SCAN+rVV10", "program": "dft", "energy_above_hull_meV_per_atom": 31, "magnetic_order": "ferromagnetic", "kind_of_order_is_decided_in_this_method": false}, "notes_on_the_results": {"notes": ["Because of the f moments of U, none of the figures below is given as a value.", "In this calculation it is an insulator, with a gap of 0.43 eV. That is judged on a k-mesh, between whose points so narrow a gap may close. Its spins are U 2.00 μB, with what they induce around them. Spin–orbit coupling is left out, and the functional describes the f moments of U badly, so what follows may be far from the truth.", "The chief couplings in meV, each with the first atom's number of such neighbours: U–U −1.28 (2 at 8.80 Å), +0.41 (4 at 8.80 Å).", "All of one atom's couplings add up to: U −0.80 meV. The model fades them out between 7 and 14 Å, and each sum is of the faded ones, though the chief couplings are given whole. Pairs that the crystal's symmetry relates have different couplings in this order, which no Heisenberg model on a rigid lattice would give. The couplings are therefore averaged, and then add up to: U −0.80 meV.", "Cooled in UppASD, the model ends in a spiral or canted state, 0.60 meV per spin below this order. In that state the U–U pairs at 8.80 Å that are parallel in this order have a mean cosine of −0.50, and the U–U pairs at 9.55 Å that are parallel in this order have a mean cosine of 0.00. That is for the averaged couplings. With those that were calculated, a small turn lowers this order's energy markedly, so a canted state or another order may lie lower.", "In a classical Monte Carlo (UppASD) the cooled state orders at 0.51 K, against 1.6 K in mean field. That state isn't the collinear order that was calculated. Couplings from small turns may not hold so far from the calculated order, so they suggest only that turning some spins would lower it. In one direction its order has next to no stiffness, since its layers or chains are hardly coupled or since couplings cancel, and a lone layer or chain of such spins never quite orders. So the Monte Carlo's figure is only an estimate: the temperature at which the order spreads across the finite sample that was simulated, or across one of its layers. Whether and where the real crystal orders would depend on its anisotropy and on quantum fluctuations, which are left out. The Curie–Weiss temperature is −3.1 K for these classical spins.", "In our tests this response put near neighbours' couplings up to about 4 meV too far in favour of the order that it started from. With couplings as weak as these, that can decide whether the order is stable, and raise its temperature and its magnons' energies and speeds.", "The remaining notes are on the crystal's structure and ground state.", "The magnetic order is undecided, since the orders that were compared may have ended in different structures or states.", "A distortion to a lower symmetry shifts atoms by up to 0.02 Å, which is averaged out in the structure that is given.", "In r²SCAN+rVV10, a gap as narrow as this crystal's is often half the real one, or less."]}, "run_times": {"this_property": ["r²SCAN single point (15 atoms, 3×3×3 k-mesh, spin-polarised, light settings): 96 s on 4 vCPUs (Intel Xeon).", "r²SCAN single point with exchange couplings (15 atoms, 60 k-points, spin-polarised): 12 min on 32 vCPUs (Intel Xeon).", "UppASD, classical Heisenberg Monte Carlo temperature scan with the model's ground state (1 spin and 9 couplings per cell, supercells of some thousands of spins): 38 s on 16 vCPUs (Intel Xeon).", "Together these used 6.7 vCPU-hours."]}}